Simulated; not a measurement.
{"formula": "Ce3InS6", "space_group": "P2_12_12", "property": "orbital make-up of the electronic states", "method": {"name": "r²SCAN, with Löwdin's projections of the states", "program": "our DFT code", "known_error": "In our tests on 61 crystals, our DFT code and VASP agreed within 0.05 eV on a centre and 1 point on a share nine times in ten, but another choice of orbitals often changes a share by 10 to 60% of itself, and typically moves a centre by 0.1 eV, or by 0.3 for an early metal's d and 0.7 for a metal's p."}, "notes": ["Our DFT code projects the states on free atoms' orbitals, made orthogonal by Löwdin's method, and our own script averages over energy, so counts and shares are approximate.", "A shell's centre is the mean energy of the middle 80% of its filled states, over all its element's atoms, and its marks are the means around their 10% and 90% points. Its count includes its share of the bonds, so a formally empty shell has one too.", "Energies are from the valence-band top, and states are counted down to −12 eV, or −17 for Ce 5d, In 5s, In 5p and S 3p. A shell may have gaps between its marks, so its centre is a mean and needn't be a level. Weight in a distant band can pull a mark far out, and the centre too.", "The shares of the highest filled and the lowest empty state are means over any states that are degenerate with them. Those within 0.3 eV can differ, since a flatter band nearby can outweigh that state.", "The rest of the states lies in shells that aren't named, such as most elements' outer s, or in no orbital, as between the atoms. Most metals' empty p shells aren't projected on, so their neighbours' counts and shares take in part of that weight.", "The d shell of Ce is wide enough to take in part of the neighbours' states, so its weight in the filled states can be too high.", "These states are calculated without spin–orbit coupling, which would split Ce 4f and In 5p.", "The remaining notes are on the crystal's structure and ground state.", "r²SCAN leaves the 4f electron of trivalent Ce at the Fermi level, which can make an insulator a metal. A partly filled 4f shell has several states in r²SCAN, and a calculation can end in one that is up to 0.1 eV per atom above the lowest.", "Beside the open 4f shell of trivalent Ce, Eu or Yb, the gap in r²SCAN usually opens at the 4f levels, and was 4 to 8 times too narrow in our tests on five oxides.", "r²SCAN can choose the wrong magnetic order, or give one to a crystal that really has none."], "caution": "The crystal's structure or ground state is in some doubt; see the notes after the results.", "structure": {"cell": {"a": 13.931, "b": 16.818, "c": 4.001}, "sites": [["Ce", "4c", 0.042, 0.2212, 0.2463], ["Ce", "4c", 0.1863, 0.6454, 0.2509], ["Ce", "4c", 0.2547, 0.3936, 0.2502], ["In", "2a", 0, 0, 0.7568], ["In", "2b", 0, 0.5, 0.7518], ["S", "4c", 0.021, 0.3975, 0.2517], ["S", "4c", 0.0927, 0.9188, 0.2525], ["S", "4c", 0.1136, 0.1122, 0.7483], ["S", "4c", 0.1083, 0.7473, 0.7512], ["S", "4c", 0.1824, 0.2867, 0.7504], ["S", "4c", 0.1876, 0.519, 0.7521]], "relaxed_in": "r²SCAN", "starting_structure": "a calculated one from the Open Quantum Materials Database"}, "values": {"filled_shells": {"Ce 5d": {"electrons_per_atom": 1.7, "centre_eV": null, "lower_mark_eV": null, "upper_mark_eV": -2.2}, "Ce 4f": {"electrons_per_atom": 1.2, "centre_eV": -0.43, "lower_mark_eV": -2.6, "upper_mark_eV": 0.0}, "In 5s": {"electrons_per_atom": 0.9, "centre_eV": -7.12, "lower_mark_eV": -13.4, "upper_mark_eV": -4.4}, "In 5p": {"electrons_per_atom": 1.5, "centre_eV": null, "lower_mark_eV": null, "upper_mark_eV": -2.8}, "S 3p": {"electrons_per_atom": 4.6, "centre_eV": -3.17, "lower_mark_eV": -4.9, "upper_mark_eV": -1.9}}, "shares_within_0.3_eV_of_the_valence_band_top_percent": {"Ce 4f": 95, "Ce 5d": 3, "S 3p": 1}, "shares_within_0.3_eV_of_the_conduction_band_bottom_percent": {"Ce 5d": 60, "Ce 4f": 27, "S 3p": 6, "In 5s": 1, "the rest": 5}, "shares_of_the_highest_filled_state_percent": {"Ce 4f": 98, "S 3p": 2}, "shares_of_the_lowest_empty_state_percent": {"Ce 5d": 56, "Ce 4f": 31, "S 3p": 6, "In 5s": 1, "the rest": 5}, "other_spins_edge_below_the_valence_band_top_eV": 0.24, "other_spins_edge_above_the_conduction_band_bottom_eV": 0.05, "top_and_bottom_have_opposite_spins": false}, "ground_state": {"method": "r²SCAN", "program": "our DFT code", "energy_above_hull_meV_per_atom": 0, "magnetic_order": "ferrimagnetic", "kind_of_order_is_decided_in_this_method": false}, "notes_on_the_results": {"notes": ["Part of Ce 5d lies far down, among the s bands, which pull its lower mark down to −12.5 eV, and can pull its centre too, which comes out at −4.45 eV, so neither is given as a value.", "Part of In 5p lies far down, among the s bands, which pull its lower mark down to −13.2 eV, and can pull its centre too, which comes out at −6.90 eV, so neither is given as a value.", "The remaining notes are on the crystal's structure and ground state.", "The crystal's relaxation moved far from the starting structure.", "The magnetic order is undecided, since the lowest states are too close to rank with confidence."]}, "run_times": {"this_property": ["Our DFT code, r²SCAN single point with density of states, with its SCF unconverged, 2 runs (40 atoms, 224-point k-mesh for the density of states, spin-polarised): 18 min (63 k-points) and 35 min (90 k-points) on 16 vCPUs (AMD EPYC).", "Our DFT code, r²SCAN single point with density of states, 2 runs (40 atoms, 224-point k-mesh for the density of states, spin-polarised): 32 min (63 k-points) and 41 min (90 k-points) on 32 vCPUs.", "Together these used 53 vCPU-hours."]}}